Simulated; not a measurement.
{"formula": "Cs2CuBr4", "space_group": "Pnma", "property": "magnetic ground state among collinear orders", "method": {"name": "r²SCAN+U+rVV10 (U = 3 eV on Cu)", "program": "dft", "known_error": "It can choose the wrong order, or give one to a crystal that really has none, and on three antiferromagnets of divalent Cu in our tests, r²SCAN with a U made the strongest coupling 1.3 to 1.9 times the measured one. Its competing phases and elements may have used one too. Put on one zero, their energies agreed within 0.13 meV per atom in nine of ten, but about one magnetic run in fifty ended in another state."}, "notes": ["The moments are spins alone, and a site's is that within a sphere whose radius is about 0.4 of its atom's shortest bond.", "A label such as Br1 counts that element's sites, in the structure's order.", "In our tests on five chlorides and bromides, the gap in r²SCAN with a U was up to 1.5 eV too narrow."], "caution": "Some of these results are doubtful; see the notes after them.", "structure": {"cell": {"a": 10.092, "b": 7.851, "c": 12.76}, "sites": [["Cs", "4c", 0.0067, 0.25, 0.1657], ["Cs", "4c", 0.1265, 0.25, 0.6076], ["Cu", "4c", 0.2299, 0.25, 0.9196], ["Br", "4c", -0.0026, 0.25, 0.8799], ["Br", "4c", 0.3474, 0.25, 0.0817], ["Br", "8d", 0.2028, 0.0183, 0.3552]], "relaxed_in": "r²SCAN+U+rVV10 (U = 3 eV on Cu)", "starting_structure": "a measured one from the Crystallography Open Database"}, "values": {"magnetic_order": "antiferromagnetic", "kind_of_order_is_decided_in_this_method": true, "net_moment_μB_per_formula_unit": 0.0, "site_moments_μB": {"Cu": [0.5, -0.5], "Br1": [0.06, -0.06], "Br2": [0.08, -0.08], "Br3": [0.07, -0.07]}, "list_of_orders": [{"order": "the ground state's order (spins opposed in half of the Cu–Cu pairs at 6.42 Å and all at 6.65 Å)", "energy_meV_per_magnetic_atom": -2.1}, {"order": "spins opposed in half of the Cu–Cu pairs at 6.42 Å and half at 6.65 Å", "energy_meV_per_magnetic_atom": -2.0}, {"order": "spins opposed in half of the Cu–Cu pairs at 6.42 Å and none at 6.65 Å", "energy_meV_per_magnetic_atom": -2.0}, {"order": "spins opposed in all of the Cu–Cu pairs at 6.42 Å and none at 6.65 Å", "energy_meV_per_magnetic_atom": -1.3}, {"order": "parallel spins", "energy_meV_per_magnetic_atom": 0}]}, "ground_state": {"method": "r²SCAN+U+rVV10", "program": "dft", "energy_above_hull_meV_per_atom": 5}, "notes_on_the_results": {"notes": ["By their coarse meshes of k-points, the list's energies can be several meV off.", "Spins are opposed in half of the Cu–Cu pairs at 6.42 Å and in all at 6.65 Å. The spins form (210) layers 1.8 to 2.5 Å apart, two up and two down. With its spins parallel, the net moment is 1.00 μB per formula unit, which counts the spin outside the spheres too.", "This is the lowest state found from ten collinear starts. The list's distances and energies, per Cu, are from rougher runs with fewer k-points, on the structure relaxed from parallel spins. With the full k-points, and relaxed only where that promised a gain, this state lies 2.0 meV per Cu below parallel spins. Relaxing this order promised next to no gain, so its structure is the one to which the parallel start relaxed. The list leaves out further states, from −1.2 up.", "The electrons with a U may settle in several states, and this is the lowest that a search found in this cell."]}}